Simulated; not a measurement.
{"formula": "Pd2Pt2P", "space_group": "Ccc2", "property": "optical response and colour of a metal", "method": {"name": "r²SCAN", "program": "dft", "known_error": "In our tests on 21 metals, its reflectance near 633 nm missed the measured one by 4 percentage points in the median, but by 19 to 28 in copper, TiN and AuAl₂, and in an earlier test by 38 in VN."}, "notes": ["The spectrum is that of independent particles, without local fields or spin–orbit coupling. The free electrons' damping isn't calculated, but taken as 0.1 eV. The transitions between bands are smeared by 0.1 eV, and their lifetimes, which would smooth peaks and dips, are left out.", "A reflectance is a flat surface's at normal incidence, and the colour is that of its mirror reflection in daylight. They and ε are means over polarisations. The film is free-standing and has that mean ε, and the sunlight is AM1.5G. The sphere is far smaller than the wavelength, and a value for a range is a mean over photon energy.", "The lowest plasmon is taken as the first energy at which ε₁ rises through zero with an ε₂ under 2, or under 5 if that zero is sharp. The strongest peak of energy loss can lie far higher. Over 8 eV ε₁ often grazes zero, so the plasmon can be many eV wide, and another zero could have counted. Its energy hasn't been tested against measurement."], "structure": {"cell": {"a": 7.188, "b": 7.396, "c": 5.571}, "sites": [["Pd", "8d", 0.1852, 0.0447, 0], ["Pt", "8d", 0.0417, 0.3158, 0.3047], ["P", "4c", 0.25, 0.25, 0.6378]], "relaxed_in": "r²SCAN", "starting_structure": "a calculated one from the Alexandria database"}, "values": {"unscreened_plasma_energy_of_free_electrons_eV": 3.22, "least_unscreened_plasma_energy_over_polarisations_eV": 2.5, "polarisation_of_plasmon_and_onset": "along a", "lowest_plasmon_eV": 22.46, "interband_onset_eV": null, "reflectance_percent": {"450 nm": 46, "550 nm": 55, "633 nm": 60, "650 nm": 61}, "permittivity_at_633_nm": {"ε1": -5.8, "ε2": 21}, "interband_ε2": {"0.5 eV": 103, "0.75 eV": 55, "1 eV": 41, "1.25 eV": 32, "1.5 eV": 27, "2 eV": 19, "3 eV": 12, "5 eV": 8.2}, "plasmonic_quality_−ε1/ε2_at_633_nm": 0.28, "colour_CIELAB": {"L*": 79, "a*": 1, "b*": 8, "C*": 8}, "sunlight_absorbed_by_an_opaque_piece_percent": 40, "daylight_through_a_10_nm_film_percent": 26, "width_of_hyperbolic_range_eV": 0.0, "absorption_of_a_small_sphere_in_water_um2_per_um3": {"400 to 700 nm": 18, "700 to 1350 nm": 4.7}, "mean_interband_ε2_from_800_to_2500_nm": 47}, "ground_state": {"method": "r²SCAN", "program": "dft", "energy_above_hull_meV_per_atom": 25, "magnetic_order": "none"}, "notes_on_the_results": {"notes": ["The free electrons' plasma energy is 3.22 eV (3.7 along a, 3.3 along b and 2.5 along c). The plasmon is given for light polarised along a, where the crystal conducts best. That polarisation's ε₁ first rises through zero at 2.86 eV, but with an ε₂ of 11 that is too damped to count as a plasmon. The lowest zero that is sharp, or has little loss, is the plasmon at 22.46 eV.", "For light polarised along a, the ε₂ of the transitions between bands is already over 1 at 0.3 eV, the lowest energy that is looked at, so no onset is given. A clear window, in which it stays under 1 just above the plasmon, is looked for only where the plasmon lies under 5 eV.", "At 633 nm, depending on the polarisation, it reflects 62% along a, 59% along b and 60% along c, a contrast of 3 points.", "The absorption of a small sphere of it in water has no strong, clear peak between 0.5 and 5 eV, but rises to 54 μm² per μm³ by 5 eV. The sphere's plasmon needs ε₁ near −3.5 and a small ε₂.", "From 4.71 eV to 7.65 eV, ε₁ is negative for one polarisation and positive for another, and that is the widest of several such stretches. But to count as hyperbolic it has to be larger in size than ε₂ in both, and no such range is 0.05 eV wide. Within that stretch it comes nearest at 5.49 eV, where ε is −0.48 + 7.5i along a, −0.51 + 7.3i along b and 0.55 + 7.9i along c."]}, "run_times": {"this_property": ["r²SCAN single point with independent-particle optics (10 atoms, 392 k-points, 196-point k-mesh for the optics, 164 bands, k·p interpolation between the k-points): 2.4 min on 4 vCPUs (AMD EPYC)."]}}